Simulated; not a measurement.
{"formula": "ZnInGaO4", "space_group": "R3m", "property": "point defect", "of": {"defect": "Zr on Ga's site"}, "method": {"name": "r²SCAN supercell at one k-point, searched from several starting structures in PBEsol, corrected for its size, and set against HSE06's band edges, with the energies of the states that are stable or nearly so from a larger supercell of 175 atoms", "program": "VASP 6.6.1, with our DFT code for the band edges and the permittivity, and pydefect 0.10.1 for the correction", "known_error": "Twenty donors' levels were 0.15 eV from measured ones on average, but the seven deeper than 0.1 eV were 0.4 off and the worst 1.4; formation energies were 0.5 eV off for Schottky and Frenkel pairs, nearly all in halides, and a like calculation of neutral oxygen vacancies was 0.8 eV off; those tests had no larger supercell."}, "notes": ["Charges from +1 to −1 were calculated, in a supercell of 63 atoms whose images lie 9.9 Å apart. There, at one mean-value k-point, away from Γ, VASP relaxed eleven defect structures with PBEsol, and then, with r²SCAN, the best at each charge that the defect held. A relaxation stops, often at its first step in the second functional, once it is predicted to gain under 4 meV more in the first or 8 meV in the second, and that gain is counted. One that runs out of steps may have up to 50 meV left. The size correction (after Kumagai and Oba) uses a static permittivity of 9.4 to 13.0 by axis.", "The remaining notes are on the crystal's structure and ground state.", "The gap of an oxide of Zn, Cd, In or tetravalent Sn in r²SCAN is often half the real one."], "caution": "Some of these results are doubtful; see the notes after them.", "values": {"host_band_gap_eV": 3.01, "stable_charges": [1, 0], "further_charges_may_be_stable": true, "transition_levels": [{"charges": "+1/0", "above_valence_band_eV": 2.98, "below_conduction_band_eV": 0.03, "kind": "shallow donor"}], "formation_energy_with_fermi_level_at_valence_band_top_eV": {"+1": -1.84, "0": 1.14}, "formation_energy_with_fermi_level_in_mid_gap_eV": -0.34, "growth_for_these_energies": {"favours_the_defect": "most", "chemical_potentials_from_elements_at_0_K_eV": {"Zr": -5.09, "Ga": -0.81}, "in_equilibrium_with": ["the phases into which the crystal would decompose, in its place", "solid In₂O₃ from the Materials Project", "solid ZnO from the Materials Project", "solid ZnGa₂O₄ from the Materials Project", "solid InO from Alexandria", "solid ZrO₂ from the Materials Project"]}}, "structure": {"cell": {"a": 3.311, "c": 25.764}, "sites": [["Zn", "3a", 0, 0, 0], ["In", "3a", 0, 0, 0.2157], ["Ga", "3a", 0, 0, 0.4316], ["O", "3a", 0, 0, 0.0977], ["O", "3a", 0, 0, 0.3553], ["O", "3a", 0, 0, 0.5074], ["O", "3a", 0, 0, 0.9235]], "relaxed_in": "r²SCAN", "starting_structure": "a calculated one from the Materials Project"}, "ground_state": {"method": "r²SCAN", "program": "our DFT code", "energy_above_hull_meV_per_atom": 22, "magnetic_order": "none"}, "notes_on_the_results": {"notes": ["Aligned by the mean electrostatic potential, HSE06's valence-band top lies 0.96 eV below r²SCAN's, and its conduction-band bottom 0.29 eV above r²SCAN's, whose gap is 1.76 eV with the supercell's settings. Unless it is said below, a deep level stays put while those edges move, so its depth changes by that edge's shift.", "With r²SCAN, VASP also relaxed the states that are stable or nearly so in a larger supercell, of 175 atoms whose images lie 12.8 Å apart, and corrected them likewise. That changed their energies by −0.05 eV at +1. The results include those changes, while the structures and any other state's energy are the first cell's. Counting from the valence-band top, the first cell alone gave (+1/0) shallow, about 0.029 eV from the conduction-band bottom by a hydrogen-like model.", "The level (+1/0) is shallow: no deeper state of its electron was found by a search that began in PBEsol, and a hydrogen-like model with a calculated band mass of 0.23 free-electron masses binds it by roughly 0.029 eV.", "At a charge of +1, it has 5 O at 2.00 to 2.09 Å, where Ga had 5 O at 1.91 to 1.97 Å.", "These energies put the crystal 22 meV per atom above its competing phases of other formulas, which is within the functional's error, so it is taken as level with them, which narrows the chemical potentials' range or fixes them.", "Where Zr has a partly filled d or f shell, its levels are less sure, since r²SCAN misplaces such a shell. At a charge of −1 the extra electrons spread widely from each of the search's usual starting structures that settled in PBEsol, whose conduction band lies too low. So four distorted starting structures were relaxed again at a k-point where that band lies 1.12 eV higher. None gave a settled structure with those electrons localised in the gap. A DX centre isn't ruled out.", "O₂ is taken as no richer than at 1000 K and 1 bar, and all else is at 0 K. With the Fermi level less than 1.84 eV above the valence-band top its energy is below zero, so it would form until it had pushed the Fermi level back.", "Only the nearest neighbours are listed, so longer bonds may be left out. HSE06 often makes so wide a gap too narrow, by a few tenths of an eV or, in the widest, by over 2 eV, so levels may lie further from one edge or both than is given, and one just inside the true gap may be missed. The edges' error also passes into the formation energies of charged states, and of those with a shallow or localised carrier.", "The functionals r²SCAN, HSE06 and DD-RSH-CAM agree that this defect can turn positive (a donor level), and that it is stable at a charge of +1 and 0. A level counts here however deep it is, and needn't dope the crystal. Further charges may be stable in each. The one level that can be compared is (+1/0): r²SCAN, HSE06 and DD-RSH-CAM make it shallow by the same hydrogen-like model, and differ by under 1% of the gap. These results aren't independent: each hybrid starts from r²SCAN's structures and spins and tries no other charge, and r²SCAN takes HSE06's band edges.", "Across a series of dopants on Ga's site in this crystal, r²SCAN and HSE06 agree on the trend of the levels that both give as values. Among 9 dopants, 36 pairs of those levels have the same charges and lie at least 5% of the gap apart in some functional, and both put 36 of these pairs in the same order. That leaves out any level that one of them doesn't settle, on which they may agree less. On whether a dopant can turn positive, negative, both or neither anywhere in the gap, they agree for 14 of the 14 whose stable charges both give. DD-RSH-CAM has too few of those levels to be compared."]}, "run_times": {"this_property": ["Our DFT code, r²SCAN single point (7 atoms, 121 k-points): 4 s on 4 vCPUs (AMD EPYC).", "Our DFT code, HSE06 single point with band energies (7 atoms, 121 k-points, bands at 3 k-points): 31 s on 16 vCPUs (AMD EPYC).", "Our DFT code, r²SCAN single point with band energies (7 atoms, 432 k-points, bands at 4 k-points): 5 s on 4 vCPUs (AMD EPYC).", "Our DFT code, r²SCAN DFPT Γ-point phonons, permittivity and Born charges with their ground state (7 atoms, 256 k-points, further k-points of its own for the field's response): 15 s on 16 vCPUs (AMD EPYC).", "pydefect, finite-size charge corrections, 11 runs: 1 to 3 s each on 4 vCPUs (AMD EPYC), summing to 18 s.", "Its runs, timed or not, include those on the perfect crystal, and any on an element, but not those behind its hull of competing phases."]}}